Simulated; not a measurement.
{"formula": "TaSe2", "space_group": "R-3m", "property": "surface energy and work function", "of": {"face": "(1 0 -1 10)", "termination": "half a plane of Se, with Ta at 0.84 Å beneath it as cut"}, "method": {"name": "r²SCAN+rVV10 on a slab", "program": "dft", "known_error": "In our r²SCAN tests, work functions were 0.2 eV too low on average and up to 0.7 (37 faces of 16 crystals), and five elements' mean surface energies within 21% of measurement; compounds' are untested."}, "notes": ["The surface stress is rough: in our test on one face of a metal, it went from 0.8 to 1.9 N/m with the mesh and the thickness.", "Layers, chains or molecules can stay where the learned potential left them, with forces under the limit, so the outer atoms' moves are unsure.", "The cut leaves half of one plane on each side, and a face that ends in a whole plane can have very different values.", "The cut breaks 4.8 Ta–Se (2.59 Å) and 4.8 Ta–Ta (3.48 Å) bonds per nm², for the two new faces together.", "The slab is bare and stoichiometric. A learned potential (PET-OMat) chose its cut and starting positions, from which r²SCAN+rVV10 relaxed it. A reconstruction may have been missed, and no other thickness was tried.", "The values leave out spin–orbit coupling."], "values": {"surface_energy_J_per_m2": 0.35, "work_function_eV": 5.0, "tensile_surface_stress_averaged_over_directions_N_per_m": 0.3, "outer_atoms_move_out_from_slab_middle_A": {"Se": -0.01}}, "measured": ["Measured on TaSe2 (P63/mmc): work function 5.5 eV (film, 4 layers, in-situ ultraviolet photoemission)."], "structure": {"cell": {"a": 3.481, "c": 19.314}, "sites": [["Ta", "3a", 0, 0, 0], ["Se", "6c", 0, 0, 0.2486]], "relaxed_in": "r²SCAN+rVV10", "starting_structure": "a calculated one from the Materials Project", "slab": {"atoms": 30, "thickness_A": 16.3, "surface_cell": {"a": 3.48, "b": 11.93, "gamma": 90.0}}}, "ground_state": {"method": "r²SCAN+rVV10", "program": "dft", "energy_above_hull_meV_per_atom": 38, "magnetic_order": "none"}, "notes_on_the_results": {"notes": ["The remaining notes are on the crystal's structure and ground state.", "The crystal lies 38 meV per atom above another structure of this formula, a measured one (COD 2310532) in space group P6_3/mmc."]}, "run_times": {"this_property": ["The learned potential PET-OMat, first guess at the structure, which DFT may not use (3 atoms): 8 s on 4 vCPUs (Intel Xeon).", "The learned potential PET-OMat, screening and relaxations of candidate slabs, 3 runs (at most 112 atoms): from 37 s to 45 s (both of those: 1 face) on 16 vCPUs, summing to 2.1 min.", "r²SCAN+rVV10 relaxation in a fixed cell (6 atoms, 121 k-points, cell with vacuum, 3 steps): 11 s on 4 vCPUs (Intel Xeon).", "r²SCAN+rVV10 relaxation in a fixed cell, 2 runs (30 atoms, cell with vacuum): 56 s (44 k-points, 7 steps) and 2.4 min (33 k-points, 10 steps) on 16 vCPUs.", "r²SCAN+rVV10 single point, 3 runs: from 6 s (6 atoms, 256 k-points, cell with vacuum) to 43 s (3 atoms, 2,816 k-points) on 4 vCPUs, summing to 81 s.", "r²SCAN+rVV10 single point, 3 runs: from 18 s (3 atoms, 3,440 k-points) to 2.1 min (30 atoms, 80 k-points, cell with vacuum) on 16 vCPUs, summing to 3.6 min.", "Together these used 2.5 vCPU-hours.", "These runs were for 3 cuts of its faces together."]}}